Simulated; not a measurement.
{"formula": "NiP2TeO8", "space_group": "P-1", "property": "altermagnetism and spin splitting", "method": {"name": "r²SCAN+U (U = 2.4 eV on Ni)", "program": "dft", "known_error": "Its classing of a given order agreed with a second analysis for all 137 antiferromagnets in our tests, so it is as sure as the calculated order and structure."}, "notes": ["These values belong to the calculated collinear order, which may well not be the real one, and another order would have others.", "The values leave out spin–orbit coupling.", "The remaining notes are on the crystal's structure and ground state.", "In our tests on oxides of divalent Mn or Ni, the gap in r²SCAN with a U was mostly too narrow, by up to 1.8 eV.", "r²SCAN+U can choose the wrong magnetic order, or give one to a crystal that really has none."], "caution": "The crystal's structure or ground state is in some doubt; see the notes after the results.", "structure": {"cell": {"a": 4.858, "b": 6.917, "c": 9.61, "alpha": 88.36, "beta": 84.18, "gamma": 87.67}, "sites": [["Ni", "2i", 0.0946, 0.1938, 0.2727], ["P", "2i", 0.1276, 0.7611, 0.4025], ["P", "2i", 0.3448, 0.7249, 0.9099], ["Te", "2i", 0.4041, 0.2754, 0.8026], ["O", "2i", 0.1425, 0.7654, 0.5569], ["O", "2i", 0.168, 0.2754, 0.6305], ["O", "2i", 0.185, 0.8904, 0.8455], ["O", "2i", 0.2612, 0.9359, 0.3193], ["O", "2i", 0.246, 0.5386, 0.8391], ["O", "2i", 0.2685, 0.6991, 0.0704], ["O", "2i", 0.3332, 0.5948, 0.3348], ["O", "2i", 0.3436, 0.2594, 0.1106]], "relaxed_in": "r²SCAN+U (U = 2.4 eV on Ni)", "starting_structure": "a calculated one from the Alexandria database"}, "values": {"is_altermagnet": false, "largest_spin_moment_within_a_sphere_μB": 1.68}, "ground_state": {"method": "r²SCAN+U", "program": "dft", "energy_above_hull_meV_per_atom": 57, "magnetic_order": "antiferromagnetic", "kind_of_order_is_decided_in_this_method": false}, "notes_on_the_results": {"notes": ["In the calculated order, spins are parallel out to 4.86 Å, and opposed in all of the Ni–Ni pairs at 5.08 Å and in all at 6.12 Å. The real crystal's pattern can be another.", "It isn't an altermagnet, since an inversion takes one spin's atoms to the other's, which makes the two spins' bands the same at every k-point. None of the orders that were searched is one.", "The remaining notes are on the crystal's structure and ground state.", "The magnetic order is undecided, since the lowest states are too close to rank with confidence."]}}